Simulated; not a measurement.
{"formula": "KCuHfSe2S", "space_group": "Cmcm", "property": "relaxed structure and formation energy", "method": {"name": "r²SCAN", "program": "dft", "known_error": "On compounds other than oxides and halides in our tests, it missed measured formation enthalpies by 0.06 eV per atom and volumes by 1.6% on average. Its competing phases and elements may have used any of our builds. Put on one zero, their energies agreed within 0.13 meV per atom in nine of ten, but about one magnetic run in fifty ended in another state."}, "notes": ["A learned potential took the relaxation's first steps, and DFT finished it. No distortion of lower symmetry was looked for, except any that an order of spins or orbitals brings, so the crystal may be unstable against one.", "The values with spin–orbit coupling rest on a further run, with no atom moved. All the others leave it out.", "The hull is built from a list of measured and predicted phases of these elements, in the same method. Most of those were relaxed by a learned potential and then loosely by DFT, which in a few left the potential's cell as it was.", "In our tests the cohesive energies of 22 transition metals missed by 0.4 eV per atom on average, and a compound carries its elements' errors in proportion.", "Our list of phases has no other structure of this formula, so none was compared.", "r²SCAN puts Cu's and Ag's filled d levels too high, so such a compound's gap is typically 0.6 to 1.1 eV too narrow, and can close."], "values": {"formation_energy_eV_per_atom": -1.362, "energy_above_hull_meV_per_atom": 0, "cohesive_energy_eV_per_atom": 4.55, "band_gap_eV": 0.76, "gap_is_direct": false, "least_direct_gap_eV": 0.78, "density_g_per_cm3": 5.71, "volume_Å3_per_atom": 22.84, "magnetic_order": "none", "formation_energy_with_spin_orbit_eV_per_atom": -1.36, "band_gap_with_spin_orbit_eV": 0.75, "least_direct_gap_with_spin_orbit_eV": 0.77, "dimensions_of_bonding": 3, "is_polar": false, "nearest_neighbours_Å": {"Cu–S": 2.32, "Cu–Se": 2.4, "Hf–S": 2.61, "K–S": 3.24}, "neighbours": {"K": "2 S at 3.24 Å and 6 Se (2 at 3.36 and 4 at 3.39 Å)", "Cu": "2 S at 2.32 Å, 2 Se at 2.40 Å and 4 Hf at 3.17 Å [CuS₂Se₂ tetrahedron]", "Hf": "2 S at 2.61 Å, 4 Se at 2.69 Å and 4 Cu at 3.17 Å [HfS₂Se₄ octahedron]", "Se": "1 Cu at 2.40 Å, 2 Hf at 2.69 Å and 3 K (1 at 3.36 and 2 at 3.39 Å)", "S": "2 Cu at 2.32 Å (111° apart), 2 Hf at 2.61 Å and 2 K at 3.24 Å"}, "shortest_distances_of_other_pairs_Å": {"K–Cu": 3.82, "K–K": 3.83, "Cu–Cu": 3.83, "Hf–Hf": 3.83}, "lowest_mixture_of_other_formulas": [{"formula": "KCuHfSe3", "space_group": "P2_1/m", "share_of_atoms": 0.667, "formation_energy_eV_per_atom": -1.3, "structure_is_from": "Alexandria"}, {"formula": "KCuHfS3", "space_group": "Cmcm", "share_of_atoms": 0.333, "formation_energy_eV_per_atom": -1.479, "structure_is_from": "the Materials Project"}], "energy_above_that_mixture_meV_per_atom": -2}, "structure": {"cell": {"a": 3.83, "b": 14.462, "c": 9.894}, "sites": [["K", "4c", 0, 0.2625, 0.25], ["Cu", "4c", 0, 0.5337, 0.25], ["Hf", "4a", 0, 0, 0], ["Se", "8f", 0, 0.3735, 0.5486], ["S", "4c", 0, 0.9434, 0.25]], "relaxed_in": "r²SCAN", "before_relaxation": {"source": "a calculated one from the Open Quantum Materials Database", "space_group": "Cmcm", "cell": {"a": 3.839, "b": 14.683, "c": 9.892}, "sites": [["K", "4c", 0, 0.2594, 0.25], ["Cu", "4c", 0, 0.5314, 0.25], ["Hf", "4a", 0, 0, 0], ["Se", "8f", 0, 0.3749, 0.5482], ["S", "4c", 0, 0.942, 0.25]]}}, "notes_on_the_results": {"notes": ["Through its 2 Se and 2 S, Cu shares edges with 4 Hf, and corners with 2 Cu (Cu–S–Cu 111°). Through its 4 Se and 2 S, Hf shares edges with 4 Cu and 2 Hf, and corners with 2 Hf (Hf–S–Hf 143°). That count leaves out K.", "The formation energy is relative to bcc K, fcc Cu, hcp Hf, trigonal Se and orthorhombic S₈.", "No moments survive from a start with parallel spins.", "The band gap is indirect, from Γ to the zone-boundary point k = (0, 1, 0). The least direct gap lies at Γ. Here k is in the reciprocal axes of the conventional cell."]}, "run_times": {"relaxation_and_ground_state": ["The learned potential PET-MAD, first guess at the structure, which DFT may not use (12 atoms): 11 s on 4 vCPUs (AMD EPYC).", "r²SCAN single point, 4 runs (12 atoms): from 7 s (81 k-points) to 41 s (192 k-points) on 4 vCPUs, summing to 82 s.", "r²SCAN relaxation (12 atoms, 80 k-points, 4 steps): 15 s on 16 vCPUs (Intel Xeon).", "r²SCAN single point with band energies (12 atoms, 96 k-points, bands at 99 k-points): 15 s on 16 vCPUs (Intel Xeon).", "r²SCAN single point with band energies (12 atoms, 96 k-points, bands at 8 k-points): 10 s on 4 vCPUs (AMD EPYC).", "r²SCAN+SOC single point with band energies (12 atoms, 81 k-points, bands at 10 k-points): 18 s on 16 vCPUs (Intel Xeon).", "Together these used 20 vCPU-minutes."]}}